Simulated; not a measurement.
{"material": "amorphous Nb₂Sr₂O₇ on Si", "family": "amorphous insulators on silicon, germanium and other cubic channels", "design": {"channel": "Si", "host": "Sr", "guest": "Nb", "share": 0.5, "nitrogen": 0}, "what": "one periodic stack of amorphous Nb₂Sr₂O₇ and Si(001), with two interfaces", "formula": "Nb20Sr20O86Si88", "method": "A stack is periodic, with two abrupt interfaces on Si(001), and has no native oxide, interlayer, hydrogen or fixed charge. The insulator has just enough extra anions to take the electrons of the faces' cut bonds. The insulator was melted and quenched between the faces by the learned potential PET-MAD, with every mass set to 25 u, under restraints that keep the channel whole, its back bonds free of anions, the anions apart and the film unpolarised. Then r²SCAN relaxed it for up to about eight steps at one k-point, with the channel's inner planes held, and lined up the two sides by the potentials at their atoms. The insulator's edges are medians over 6 cells of the glass alone, which PET-MAD quenched and r²SCAN relaxed. They are from PBE0 with 1/ε∞ of exact exchange, in one snapshot of PET-MAD's zero-point and 300 K vibrations. The channel's edges are HSE06's at r²SCAN's lattice, with the valence edge raised as spin–orbit coupling raises r²SCAN's. The code is our DFT code, but for the channel's lattice and spin–orbit shift and the glass's ε∞, which are VASP's.", "check_against_measurements": {"summary": "This method failed its check, against internal photoemission from one group on 12 channels and photoemission from seven groups on silicon. Between channels, a change in the insulator's conduction edge over the channel's valence edge was 0.68 eV off (root mean square), where 0.5 was allowed and predicting no change gives 0.70. A change of insulator was 0.69 eV off for electrons, against 0.64, and 0.87 for holes, against 0.92. Without silica, both were about twice as far off as predicting no change. Against internal photoemission, the conduction edges of insulators other than silica lay 0.5 eV too low on silicon, on average, and 0.5 eV too high on germanium. Barriers for holes were 0.7 eV too high on average, and Al₂O₃'s and HfO₂'s on silicon 0.9 to 2.3 eV too high. Nine of the alloy channels weren't compared, SiGe among them. The channel's gap, which the barrier for electrons subtracts, is unchecked, as are the density, the permittivity and the bonds.", "properties": {}}, "caveats": ["The potential feels no long-range field, and it sets where the ions near the interface end up, and so the interface's dipole. Melting eight pairs again in r²SCAN moved their mean barriers by up to 0.7 eV, and the standard errors leave that out.", "A stack has a gap if r²SCAN gives it over 0.3 eV at its one k-point. The others are averaged in, and the mean is unsound if they are the majority.", "By our own rule, a cell is partly crystallised if its cations' strongest Bragg peak is over half a perfect crystal's. Glassy ones have 0.15 to 0.4 of it, and some lie between.", "The hybrid's gaps of these glasses can miss those of real films by about 2 eV either way. Silica's is 9.9 eV against a measured 8.9 (Afanas'ev and Stesmans, 2000)."], "this_stack": {"electron_barrier_ev": 1.037, "hole_barrier_ev": 3.753, "r2scan_gap_at_one_k_point_ev": 0.877}, "mean_of_all_stacks": {"electron_barrier_ev": 0.936, "hole_barrier_ev": 3.854, "percent_with_a_gap": 90.0}, "partly_crystallised": false, "strongest_bragg_peak_of_the_cations": 0.288, "mean_atom_of_the_channel_faces": {"bonds_to_insulator_anions": 2.0, "bonds_to_insulator_cations": 0.0, "bonds_along_the_face": 0.0, "share_with_under_four_bonds": 0.0}, "largest_force_left_ev_angstrom": 0.328, "quench_ps": 13.8, "structure_from_learned_potential": {"lattice_angstrom": [[10.88, 0.0, 0.0], [0.0, 10.88, 0.0], [0.0, 0.0, 34.836]], "sites_fractional": [["Si", 0.0039, 0.0231, 0.3931], ["Si", 0.2247, 0.2201, 0.3962], ["Si", 0.9801, 0.4717, 0.3935], ["Si", 0.2729, 0.7652, 0.3934], ["Si", 0.4846, 0.9806, 0.39], ["Si", 0.7535, 0.272, 0.3894], ["Si", 0.5168, 0.5303, 0.3939], ["Si", 0.7273, 0.739, 0.3906], ["Si", 0.1254, 0.3682, 0.354], ["Si", 0.37, 0.1245, 0.3543], ["Si", 0.1199, 0.8745, 0.3565], ["Si", 0.3728, 0.6252, 0.3514], ["Si", 0.6169, 0.3848, 0.3523], ["Si", 0.868, 0.1286, 0.3519], ["Si", 0.624, 0.8761, 0.3496], ["Si", 0.8757, 0.6238, 0.3554], ["Si", 0.9991, 0.2495, 0.3127], ["Si", 0.2467, 0.9975, 0.3142], ["Si", 0.9993, 0.7496, 0.3151], ["Si", 0.248, 0.4965, 0.3136], ["Si", 0.496, 0.2507, 0.3142], ["Si", 0.7505, 0.0005, 0.3121], ["Si", 0.4982, 0.7486, 0.3116], ["Si", 0.7505, 0.5022, 0.3133], ["Si", 0.125, 0.125, 0.2733], ["Si", 0.375, 0.375, 0.2733], ["Si", 0.125, 0.625, 0.2733], ["Si", 0.375, 0.875, 0.2733], ["Si", 0.625, 0.125, 0.2733], ["Si", 0.875, 0.375, 0.2733], ["Si", 0.625, 0.625, 0.2733], ["Si", 0.875, 0.875, 0.2733], ["Si", 0.0, 0.0, 0.2342], ["Si", 0.25, 0.25, 0.2342], ["Si", 0.0, 0.5, 0.2342], ["Si", 0.25, 0.75, 0.2342], ["Si", 0.5, 0.0, 0.2342], ["Si", 0.75, 0.25, 0.2342], ["Si", 0.5, 0.5, 0.2342], ["Si", 0.75, 0.75, 0.2342], ["Si", 0.125, 0.375, 0.1952], ["Si", 0.375, 0.125, 0.1952], ["Si", 0.125, 0.875, 0.1952], ["Si", 0.375, 0.625, 0.1952], ["Si", 0.625, 0.375, 0.1952], ["Si", 0.875, 0.125, 0.1952], ["Si", 0.625, 0.875, 0.1952], ["Si", 0.875, 0.625, 0.1952], ["Si", 0.0, 0.25, 0.1562], ["Si", 0.25, 0.0, 0.1562], ["Si", 0.0, 0.75, 0.1562], ["Si", 0.25, 0.5, 0.1562], ["Si", 0.5, 0.25, 0.1562], ["Si", 0.75, 0.0, 0.1562], ["Si", 0.5, 0.75, 0.1562], ["Si", 0.75, 0.5, 0.1562], ["Si", 0.125, 0.125, 0.1171], ["Si", 0.375, 0.375, 0.1171], ["Si", 0.125, 0.625, 0.1171], ["Si", 0.375, 0.875, 0.1171], ["Si", 0.625, 0.125, 0.1171], ["Si", 0.875, 0.375, 0.1171], ["Si", 0.625, 0.625, 0.1171], ["Si", 0.875, 0.875, 0.1171], ["Si", 0.9962, 0.0017, 0.0773], ["Si", 0.2492, 0.2551, 0.0764], ["Si", 0.9987, 0.5001, 0.0783], ["Si", 0.2483, 0.7538, 0.0772], ["Si", 0.4974, 0.9995, 0.0762], ["Si", 0.752, 0.2486, 0.0779], ["Si", 0.4946, 0.501, 0.0782], ["Si", 0.7469, 0.7546, 0.0777], ["Si", 0.1226, 0.3838, 0.0369], ["Si", 0.3765, 0.1311, 0.0366], ["Si", 0.1196, 0.8775, 0.0377], ["Si", 0.3706, 0.6262, 0.0383], ["Si", 0.6232, 0.3743, 0.0413], ["Si", 0.8726, 0.1248, 0.0364], ["Si", 0.6187, 0.87, 0.036], ["Si", 0.8743, 0.6278, 0.0407], ["Si", 0.0162, 0.2382, 0.9988], ["Si", 0.2237, 0.0273, 0.0006], ["Si", 0.0069, 0.735, 0.9994], ["Si", 0.2241, 0.5328, 0.9967], ["Si", 0.5247, 0.2404, 0.9981], ["Si", 0.7272, 0.0137, 0.9984], ["Si", 0.5136, 0.7197, 0.9962], ["Si", 0.731, 0.5171, 0.0048], ["Sr", 0.5001, 0.7939, 0.4593], ["O", 0.5676, 0.6483, 0.7508], ["O", 0.2703, 0.5034, 0.8726], ["O", 0.4223, 0.1716, 0.6718], ["Sr", 0.5489, 0.1758, 0.477], ["O", 0.7433, 0.6195, 0.6339], ["O", 0.7138, 0.7447, 0.8993], ["O", 0.9608, 0.241, 0.7198], ["O", 0.7488, 0.0559, 0.4935], ["O", 0.5652, 0.0759, 0.8508], ["O", 0.6593, 0.13, 0.7778], ["Nb", 0.6141, 0.9044, 0.5477], ["O", 0.1216, 0.0622, 0.6627], ["O", 0.7981, 0.3506, 0.7668], ["Sr", 0.5796, 0.0954, 0.9206], ["O", 0.7761, 0.2168, 0.9118], ["Nb", 0.4254, 0.5415, 0.7463], ["O", 0.4818, 0.6341, 0.6378], ["Nb", 0.8192, 0.9152, 0.4737], ["O", 0.454, 0.734, 0.9551], ["O", 0.2223, 0.9821, 0.5424], ["O", 0.8564, 0.0193, 0.7445], ["O", 0.5668, 0.4214, 0.7703], ["Nb", 0.8357, 0.8392, 0.9151], ["O", 0.3414, 0.4022, 0.7705], ["Nb", 0.711, 0.4987, 0.7553], ["O", 0.5619, 0.8759, 0.6676], ["O", 0.7172, 0.0277, 0.5695], ["O", 0.2428, 0.8719, 0.7642], ["O", 0.3413, 0.1279, 0.8964], ["Sr", 0.2519, 0.5614, 0.6591], ["O", 0.2353, 0.1849, 0.7223], ["Nb", 0.2708, 0.898, 0.8162], ["O", 0.4695, 0.4818, 0.6969], ["Sr", 0.1276, 0.3184, 0.768], ["Sr", 0.1056, 0.042, 0.4866], ["O", 0.5368, 0.0044, 0.4325], ["O", 0.6864, 0.8202, 0.5053], ["O", 0.0255, 0.7523, 0.7555], ["Nb", 0.1661, 0.6785, 0.7713], ["O", 0.5757, 0.7723, 0.5795], ["O", 0.2763, 0.6244, 0.7275], ["O", 0.2421, 0.2931, 0.8346], ["Nb", 0.3597, 0.1668, 0.8394], ["O", 0.3994, 0.1959, 0.5321], ["O", 0.9803, 0.771, 0.6129], ["Sr", 0.7046, 0.8529, 0.7255], ["O", 0.8569, 0.2218, 0.5964], ["O", 0.1199, 0.6417, 0.985], ["O", 0.4974, 0.2927, 0.9559], ["Nb", 0.2113, 0.0049, 0.9038], ["O", 0.9756, 0.2936, 0.8779], ["Nb", 0.2499, 0.1828, 0.6685], ["O", 0.7566, 0.9643, 0.9552], ["O", 0.1026, 0.5331, 0.7867], ["Sr", 0.9624, 0.3269, 0.6532], ["O", 0.7071, 0.2409, 0.4318], ["Sr", 0.5756, 0.7056, 0.8272], ["Sr", 0.6872, 0.3527, 0.8343], ["Nb", 0.4763, 0.816, 0.6269], ["O", 0.7254, 0.2863, 0.5245], ["O", 0.6145, 0.645, 0.4043], ["O", 0.6216, 0.6098, 0.9889], ["O", 0.4794, 0.9563, 0.5195], ["Sr", 0.6052, 0.1504, 0.6341], ["O", 0.3086, 0.8133, 0.6319], ["Sr", 0.0606, 0.9593, 0.721], ["O", 0.7304, 0.5227, 0.7018], ["O", 0.7634, 0.8047, 0.4311], ["O", 0.0407, 0.055, 0.9065], ["O", 0.1262, 0.1376, 0.9911], ["Nb", 0.8184, 0.1689, 0.5475], ["O", 0.2515, 0.8555, 0.8885], ["Nb", 0.6104, 0.5272, 0.6571], ["O", 0.2759, 0.4876, 0.9559], ["Sr", 0.9174, 0.7374, 0.8194], ["O", 0.0264, 0.4867, 0.4373], ["O", 0.9645, 0.7867, 0.885], ["O", 0.9612, 0.1831, 0.5173], ["O", 0.2562, 0.9809, 0.9569], ["O", 0.5113, 0.5133, 0.8558], ["O", 0.8358, 0.1539, 0.8312], ["Nb", 0.3666, 0.4601, 0.8316], ["O", 0.7975, 0.9812, 0.8781], ["Nb", 0.811, 0.1832, 0.7377], ["O", 0.2739, 0.2699, 0.4364], ["O", 0.7661, 0.5911, 0.7963], ["Nb", 0.8742, 0.4046, 0.9207], ["O", 0.9389, 0.9897, 0.4343], ["O", 0.4715, 0.2979, 0.8356], ["O", 0.8687, 0.3691, 0.399], ["Nb", 0.9032, 0.6837, 0.6496], ["O", 0.8821, 0.7956, 0.6889], ["O", 0.3828, 0.8695, 0.3993], ["Sr", 0.1275, 0.9342, 0.6067], ["O", 0.9338, 0.7824, 0.9617], ["O", 0.3674, 0.083, 0.7943], ["Nb", 0.3567, 0.0675, 0.562], ["Nb", 0.8982, 0.1418, 0.884], ["O", 0.7074, 0.1881, 0.6969], ["O", 0.7184, 0.8745, 0.8042], ["Sr", 0.1736, 0.3389, 0.9117], ["Sr", 0.4595, 0.2131, 0.7405], ["O", 0.1156, 0.1173, 0.4087], ["O", 0.6158, 0.3846, 0.6336], ["O", 0.1615, 0.7558, 0.8234], ["O", 0.2009, 0.0397, 0.844], ["O", 0.281, 0.1255, 0.606], ["Sr", 0.4985, 0.519, 0.9292], ["O", 0.3681, 0.6101, 0.8002], ["O", 0.9823, 0.2864, 0.9565], ["O", 0.4621, 0.493, 0.4345], ["O", 0.6219, 0.1228, 0.9902], ["O", 0.4241, 0.8613, 0.8287], ["Sr", 0.2497, 0.4881, 0.449], ["Sr", 0.1516, 0.6672, 0.9085], ["O", 0.7604, 0.4627, 0.8876], ["O", 0.7896, 0.4537, 0.9671], ["O", 0.26, 0.7096, 0.4359], ["O", 0.012, 0.5546, 0.6603], ["O", 0.0053, 0.5051, 0.9159], ["Sr", 0.8689, 0.3341, 0.4707], ["Nb", 0.6997, 0.036, 0.8212], ["O", 0.9469, 0.8869, 0.504], ["O", 0.4853, 0.9802, 0.5951], ["O", 0.1895, 0.3399, 0.6564]]}, "structure_after_r2scan": {"lattice_angstrom": [[10.88, 0.0, 0.0], [0.0, 10.88, 0.0], [0.0, 0.0, 34.836]], "sites_fractional": [["Si", 0.0098, 0.0225, 0.3905], ["Si", 0.2271, 0.2229, 0.3953], ["Si", 0.9848, 0.4746, 0.3919], ["Si", 0.2772, 0.7667, 0.3927], ["Si", 0.4876, 0.9817, 0.3893], ["Si", 0.7622, 0.2715, 0.3896], ["Si", 0.5205, 0.5303, 0.3928], ["Si", 0.732, 0.7378, 0.3886], ["Si", 0.1286, 0.3699, 0.3532], ["Si", 0.3731, 0.1266, 0.3542], ["Si", 0.1238, 0.8731, 0.3557], ["Si", 0.376, 0.6262, 0.3512], ["Si", 0.6209, 0.3822, 0.3532], ["Si", 0.8708, 0.1282, 0.3513], ["Si", 0.6264, 0.877, 0.3492], ["Si", 0.8792, 0.624, 0.3542], ["Si", 0.0006, 0.2507, 0.3123], ["Si", 0.249, 0.9989, 0.314], ["Si", 0.0012, 0.7504, 0.3141], ["Si", 0.2504, 0.4983, 0.3132], ["Si", 0.4984, 0.2518, 0.314], ["Si", 0.7517, 0.0013, 0.3116], ["Si", 0.5, 0.7498, 0.3113], ["Si", 0.7512, 0.5013, 0.3131], ["Si", 0.125, 0.125, 0.2733], ["Si", 0.375, 0.375, 0.2733], ["Si", 0.125, 0.625, 0.2733], ["Si", 0.375, 0.875, 0.2733], ["Si", 0.625, 0.125, 0.2733], ["Si", 0.875, 0.375, 0.2733], ["Si", 0.625, 0.625, 0.2733], ["Si", 0.875, 0.875, 0.2733], ["Si", 0.0, 0.0, 0.2342], ["Si", 0.25, 0.25, 0.2342], ["Si", 0.0, 0.5, 0.2342], ["Si", 0.25, 0.75, 0.2342], ["Si", 0.5, 0.0, 0.2342], ["Si", 0.75, 0.25, 0.2342], ["Si", 0.5, 0.5, 0.2342], ["Si", 0.75, 0.75, 0.2342], ["Si", 0.125, 0.375, 0.1952], ["Si", 0.375, 0.125, 0.1952], ["Si", 0.125, 0.875, 0.1952], ["Si", 0.375, 0.625, 0.1952], ["Si", 0.625, 0.375, 0.1952], ["Si", 0.875, 0.125, 0.1952], ["Si", 0.625, 0.875, 0.1952], ["Si", 0.875, 0.625, 0.1952], ["Si", 0.0, 0.25, 0.1562], ["Si", 0.25, 0.0, 0.1562], ["Si", 0.0, 0.75, 0.1562], ["Si", 0.25, 0.5, 0.1562], ["Si", 0.5, 0.25, 0.1562], ["Si", 0.75, 0.0, 0.1562], ["Si", 0.5, 0.75, 0.1562], ["Si", 0.75, 0.5, 0.1562], ["Si", 0.125, 0.125, 0.1171], ["Si", 0.375, 0.375, 0.1171], ["Si", 0.125, 0.625, 0.1171], ["Si", 0.375, 0.875, 0.1171], ["Si", 0.625, 0.125, 0.1171], ["Si", 0.875, 0.375, 0.1171], ["Si", 0.625, 0.625, 0.1171], ["Si", 0.875, 0.875, 0.1171], ["Si", 0.9969, 0.0023, 0.0775], ["Si", 0.25, 0.2521, 0.0763], ["Si", 0.9982, 0.4988, 0.0784], ["Si", 0.2496, 0.7535, 0.0778], ["Si", 0.4988, 0.9979, 0.0757], ["Si", 0.7527, 0.2489, 0.0775], ["Si", 0.499, 0.4982, 0.0782], ["Si", 0.7465, 0.7532, 0.077], ["Si", 0.12, 0.3779, 0.0374], ["Si", 0.3759, 0.1274, 0.0355], ["Si", 0.1208, 0.878, 0.0385], ["Si", 0.3731, 0.6242, 0.0401], ["Si", 0.6266, 0.3737, 0.0391], ["Si", 0.8751, 0.1255, 0.036], ["Si", 0.6179, 0.8676, 0.0341], ["Si", 0.8734, 0.6244, 0.04], ["Si", 0.0169, 0.2369, 0.9968], ["Si", 0.2212, 0.0247, 0.9996], ["Si", 0.0122, 0.732, 0.0016], ["Si", 0.2271, 0.5263, 0.001], ["Si", 0.525, 0.2357, 0.9976], ["Si", 0.7312, 0.0139, 0.9988], ["Si", 0.5072, 0.7149, 0.9952], ["Si", 0.7327, 0.5181, 0.0014], ["Sr", 0.5187, 0.7918, 0.4574], ["O", 0.5828, 0.6429, 0.7564], ["O", 0.3101, 0.4879, 0.8793], ["O", 0.4604, 0.1504, 0.6684], ["Sr", 0.5749, 0.1669, 0.4778], ["O", 0.7822, 0.5984, 0.632], ["O", 0.7687, 0.7563, 0.8914], ["O", 0.9978, 0.2122, 0.7231], ["O", 0.7653, 0.0365, 0.4965], ["O", 0.5933, 0.0607, 0.8486], ["O", 0.7108, 0.1309, 0.7818], ["Nb", 0.65, 0.8948, 0.5454], ["O", 0.1666, 0.0318, 0.6655], ["O", 0.8296, 0.3489, 0.7601], ["Sr", 0.6136, 0.1181, 0.9176], ["O", 0.7957, 0.2491, 0.9001], ["Nb", 0.4471, 0.5328, 0.7499], ["O", 0.5177, 0.6147, 0.6322], ["Nb", 0.841, 0.9044, 0.4717], ["O", 0.4417, 0.7199, 0.954], ["O", 0.2514, 0.9719, 0.5392], ["O", 0.8765, 0.9933, 0.7403], ["O", 0.5976, 0.4105, 0.7692], ["Nb", 0.8682, 0.8575, 0.9168], ["O", 0.3753, 0.388, 0.7735], ["Nb", 0.7399, 0.4937, 0.7552], ["O", 0.5996, 0.8456, 0.6661], ["O", 0.7513, 0.0149, 0.5707], ["O", 0.2428, 0.8442, 0.7706], ["O", 0.375, 0.1006, 0.8971], ["Sr", 0.2873, 0.5345, 0.6609], ["O", 0.2813, 0.1881, 0.7194], ["Nb", 0.2812, 0.8609, 0.8223], ["O", 0.4947, 0.4852, 0.6983], ["Sr", 0.1709, 0.2794, 0.7725], ["Sr", 0.1309, 0.0309, 0.4824], ["O", 0.5422, 0.0055, 0.4318], ["O", 0.7151, 0.8028, 0.5041], ["O", 0.0296, 0.7122, 0.7619], ["Nb", 0.1741, 0.6432, 0.7761], ["O", 0.6149, 0.7614, 0.5773], ["O", 0.291, 0.6034, 0.7314], ["O", 0.2834, 0.2789, 0.838], ["Nb", 0.4024, 0.1481, 0.8377], ["O", 0.432, 0.1857, 0.5342], ["O", 0.0239, 0.7397, 0.6103], ["Sr", 0.7422, 0.8106, 0.7246], ["O", 0.8903, 0.2102, 0.5955], ["O", 0.1274, 0.6394, 0.9884], ["O", 0.4986, 0.2878, 0.9549], ["Nb", 0.2373, 0.9976, 0.9024], ["O", 0.0076, 0.3185, 0.8758], ["Nb", 0.2875, 0.1611, 0.6667], ["O", 0.7728, 0.9732, 0.9551], ["O", 0.1254, 0.4911, 0.7892], ["Sr", 0.9974, 0.3031, 0.6547], ["O", 0.7259, 0.2376, 0.4331], ["Sr", 0.5994, 0.7012, 0.8282], ["Sr", 0.7186, 0.356, 0.8341], ["Nb", 0.5125, 0.8015, 0.6239], ["O", 0.7529, 0.2735, 0.5252], ["O", 0.62, 0.6445, 0.4033], ["O", 0.6202, 0.6107, 0.9873], ["O", 0.51, 0.9453, 0.5189], ["Sr", 0.6461, 0.1388, 0.6325], ["O", 0.3449, 0.7934, 0.629], ["Sr", 0.0796, 0.9184, 0.7215], ["O", 0.7489, 0.5591, 0.7042], ["O", 0.7709, 0.802, 0.4294], ["O", 0.0857, 0.091, 0.9012], ["O", 0.1289, 0.1379, 0.9873], ["Nb", 0.8483, 0.1567, 0.5468], ["O", 0.2759, 0.8449, 0.8851], ["Nb", 0.6416, 0.523, 0.6573], ["O", 0.2828, 0.4814, 0.9602], ["Sr", 0.9351, 0.6932, 0.8363], ["O", 0.0308, 0.4918, 0.4358], ["O", 0.011, 0.8331, 0.8903], ["O", 0.9858, 0.1695, 0.5147], ["O", 0.2522, 0.9674, 0.9563], ["O", 0.5438, 0.5058, 0.8572], ["O", 0.8963, 0.1458, 0.8274], ["Nb", 0.3969, 0.4436, 0.836], ["O", 0.8225, 0.0064, 0.8804], ["Nb", 0.8423, 0.1613, 0.7383], ["O", 0.2693, 0.2703, 0.4367], ["O", 0.7859, 0.5788, 0.7981], ["Nb", 0.8967, 0.4261, 0.9179], ["O", 0.9477, 0.9863, 0.4322], ["O", 0.5081, 0.2866, 0.8443], ["O", 0.8751, 0.3709, 0.3982], ["Nb", 0.9421, 0.6607, 0.6476], ["O", 0.929, 0.7785, 0.6857], ["O", 0.3856, 0.8721, 0.3999], ["Sr", 0.1648, 0.9134, 0.6064], ["O", 0.942, 0.781, 0.9633], ["O", 0.413, 0.1051, 0.7889], ["Nb", 0.3873, 0.051, 0.5603], ["Nb", 0.9353, 0.1658, 0.8797], ["O", 0.7425, 0.1768, 0.6967], ["O", 0.7519, 0.8689, 0.8077], ["Sr", 0.1964, 0.3266, 0.916], ["Sr", 0.5032, 0.2161, 0.7356], ["O", 0.1197, 0.1167, 0.4064], ["O", 0.6505, 0.3706, 0.6406], ["O", 0.1745, 0.7123, 0.8292], ["O", 0.2403, 0.0256, 0.8398], ["O", 0.3101, 0.1021, 0.605], ["Sr", 0.4986, 0.5051, 0.9308], ["O", 0.3855, 0.5937, 0.8041], ["O", 0.9826, 0.2876, 0.9541], ["O", 0.4668, 0.494, 0.4339], ["O", 0.625, 0.1208, 0.9887], ["O", 0.4432, 0.8524, 0.8253], ["Sr", 0.2535, 0.4911, 0.4472], ["Sr", 0.2032, 0.6652, 0.9183], ["O", 0.8151, 0.495, 0.8781], ["O", 0.7878, 0.4669, 0.9607], ["O", 0.2615, 0.712, 0.4353], ["O", 0.0451, 0.5302, 0.6608], ["O", 0.0335, 0.5192, 0.9189], ["Sr", 0.8915, 0.3336, 0.4697], ["Nb", 0.742, 0.0267, 0.8251], ["O", 0.9731, 0.8721, 0.4996], ["O", 0.5181, 0.9651, 0.5939], ["O", 0.2217, 0.3144, 0.6515]]}, "definitions": "The barrier for holes is the channel's valence edge less the insulator's, and that for electrons is the insulator's conduction edge less the channel's. By our own rule, the glass's valence edge passes over one filled level for every 20 anions, which in oxides usually puts it 0.2 to 0.7 eV under the highest, and with nitrogen can put it further. Its conduction edge passes over up to as many empty levels that are spread over fewer than ten atoms.", "run_times": ["r²SCAN and HSE06 on the channel's crystal in our DFT code (8 atoms): 26 s on 16 vCPUs (Intel Xeon).", "melt, quench and vibrations of the glass with PET-MAD, 6 runs (99 atoms): 1,498 to 3,215 s each on 4 vCPUs (AMD EPYC).", "r²SCAN relaxation of the glass in our DFT code, 6 runs (99 atoms): 225 to 737 s each on 16 vCPUs (AMD EPYC, Intel Xeon).", "levels of the glass in our DFT code, once with HSE06 and twice with dielectric-dependent PBE0, 6 runs (99 atoms): 317 to 440 s each on 16 vCPUs (AMD EPYC, Intel Xeon).", "melt and quench of the insulator on the channel with PET-MAD, 10 runs (214 atoms): 796 to 1,332 s each on 16 vCPUs (AMD EPYC, Intel Xeon).", "r²SCAN relaxation of the stack in our DFT code, 10 runs (214 atoms): 146 to 898 s each on 16 vCPUs (AMD EPYC, Intel Xeon)."]}